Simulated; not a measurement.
{"formula": "Ba3La4O9", "space_group": "R3", "property": "lattice thermal conductivity", "of": {"temperature_K": 600}, "method": {"name": "the phonons' Boltzmann equation with three-phonon, four-phonon and isotope scattering, and wave-like tunnelling between branches, on forces from r²SCAN", "program": "The DFT code, phono3py 4.13 and FourPhonon 1.3, with our own scripts for the force constants", "known_error": "In our tests near 300 K, some in PBEsol, crystals that were too anharmonic for this method or had imaginary modes came out at 0.3 to 4 times the measured value."}, "notes": ["The crystal is taken as perfectly ordered, and any mixing of its elements on one kind of site, as in a solid solution, would usually lower the conductivity, and greatly if their masses differ widely.", "An element's sites are numbered in the order in which the structure lists them.", "Wavevectors q are in the reciprocal axes of the conventional cell.", "The remaining notes are on the crystal's structure and ground state.", "The gap in r²SCAN is typically 20 to 30% too narrow, by our tests."], "caution": "Some of these results are doubtful; see the notes after them.", "structure": {"cell": {"a": 6.364, "c": 27.08}, "sites": [["Ba", "3a", 0, 0, 0], ["Ba", "3a", 0, 0, 0.1722], ["Ba", "3a", 0, 0, 0.5729], ["La", "3a", 0, 0, 0.305], ["La", "3a", 0, 0, 0.4324], ["La", "3a", 0, 0, 0.7401], ["La", "3a", 0, 0, 0.8691], ["O", "9b", 0.0183, 0.6154, 0.0333], ["O", "9b", 0.0732, 0.3376, 0.92], ["O", "9b", 0.0776, 0.7357, 0.4791]], "relaxed_in": "r²SCAN", "starting_structure": "a calculated one from the Alexandria database"}, "values": {"conductivity_W_per_m_K": null}, "ground_state": {"method": "r²SCAN", "program": "dft", "energy_above_hull_meV_per_atom": 55, "magnetic_order": "none"}, "notes_on_the_results": {"notes": ["The conductivity isn't settled, since at 600 K the calculated widths of its phonons are on average 27.9% of their frequencies, counting none as over 100%, and we trust this perturbation theory only up to 8%. Without four-phonon scattering, whose calculated rates are unsure once they are so high, the mean width would be 17.6%. The fitted force constants give no imaginary phonon.", "The solution itself came to 0.78 W/(m K), as a mean over directions. That and the figures below may be far off, and count as no values. In our tests, crystals that were too anharmonic mostly came out at 0.4 to 0.9 times their measured conductivities, but CuI at 4 times. The force constants were fitted to the forces in 92 randomly displaced supercells, with Born charges found by perturbation theory with r²SCAN.", "By direction, the solution came to 0.81 W/(m K) in the plane of a and b, and 0.74 along c.", "The heat capacity is 2.03 MJ/(m³ K). In displacements as large as classical thermal motion's, the cubic forces are 24% of the harmonic ones. The strongest bonds set that figure, which says little of a loosely held atom. Over all the modes, most of which carry little heat, the phonons' widths are on average 27.9% of their frequencies, and would be 17.6% without four-phonon scattering. Four-phonon collisions make 30% of the scattering of those that carry the heat.", "Half of the heat is carried by phonons below 42 cm⁻¹, and nine tenths below 420, in a spectrum that reaches 593. Half is carried by free paths of over 1.1 nm, in modes that hold 0.92% of the heat capacity. Half is carried by phonons that are faster than 2.0 km/s, and half by those that live longer than 0.60 ps. These medians follow whichever modes still carry the heat, so more scattering can raise them.", "By frequency, in steps of 50 cm⁻¹ from zero, the shares of the heat are 56, 12, 5, 6, 3, 2, 3, 2, 4 and 3%, with 4% above 500. By branch, counted from the lowest at each wavevector, the first 6 carry 12, 29, 14, 3, 3 and 1%, and the other 42 together 38%.", "These are the 8 modes with the largest shares of the heat on this mesh of 441 wavevectors, each with its number of equivalent wavevectors, its frequency, speed and lifetime, and their joint share: branch 2 at q = (1/7, 0, 0), ×6, 20 cm⁻¹, 2.3 km/s, 8.9 ps, 11.8%; branch 3 at q = (0, 0, 1/3), ×2, 21 cm⁻¹, 5.0 km/s, 11 ps, 9.0%; branch 1 at q = (1/7, 0, 1/3), ×6, 21 cm⁻¹, 2.0 km/s, 3.2 ps, 2.8%; branch 1 at q = (0, 1/7, 1/3), ×6, 22 cm⁻¹, 2.2 km/s, 2.4 ps, 2.4%; branch 2 at q = (0, 1/7, 1/3), ×6, 23 cm⁻¹, 2.2 km/s, 2.3 ps, 2.4%; branch 2 at q = (1/7, 0, 1/3), ×6, 22 cm⁻¹, 2.2 km/s, 2.3 ps, 2.3%; branch 2 at q = (1/7, 1/7, 0), ×6, 34 cm⁻¹, 2.0 km/s, 3.0 ps, 1.8%; branch 1 at q = (1/7, 0, 0), ×6, 17 cm⁻¹, 1.9 km/s, 2.0 ps, 1.8%. The modes nearest Γ also stand for the longer waves that the mesh misses, so their shares, and those of the lowest frequencies, depend on the mesh. The four-phonon rates are sampled at random, so the lifetime and share of a mode that is scattered mostly that way can be far off.", "It would be 10% higher without four-phonon scattering, the same with one isotope of each element, and the same by relaxation times, which treat every collision as resisting the flow. Tunnelling between modes gives 80% of it, or 0.63 W/(m K), which is left out of the shares of the heat above. In grains of 100 nm, whose walls scatter every phonon, it is 0.77 W/(m K), or 99% as much. Of the heat in those grains, tunnelling aside, half is carried below 47 cm⁻¹ and nine tenths below 429, and the lowest three branches carry 52%. With the bulk crystal's tunnelling, the conductivity within such a grain is 0.80 W/(m K) along a, 0.80 along b and 0.72 along c. Tunnelling isn't calculated again for the mean values without four-phonon scattering, with one isotope of each element and in grains, but is held at 0.63 W/(m K).", "By the fitted force constants, the lowest optical mode at Γ is 44 cm⁻¹, moving the atoms mostly along c, with 83% of its kinetic energy on Ba (81% on Ba3); and the lowest mode of the waves that double the cell, at q = (0, 0, 3/2), is 30 cm⁻¹, moving the atoms mostly perpendicular to c, with 42% of its kinetic energy on Ba (24% on Ba2 and 16% on Ba3), 40% on La (23% on La4) and 18% on O (11% on O3). Under 40 cm⁻¹ the fit can be off by tens of cm⁻¹, and can hide a weak instability.", "At 600 K its phonons are strongly damped. Heat then also shifts their frequencies, which is left out, and can change the value by a third or more.", "A separate calculation of its harmonic spectrum, by frozen waves, found no imaginary mode at its own wavevectors."]}, "run_times": {"this_property": ["Drawing of randomly displaced supercells: 2 s on 4 vCPUs (AMD EPYC).", "r²SCAN single point, 86 runs: from 8 s (80 atoms, 2 k-points) to 35 s (80 atoms, 6 k-points) on 16 vCPUs (AMD EPYC), summing to 21 min.", "r²SCAN single point, 10 runs: from 18 s to 21 s (both of those: 48 atoms, 4 k-points) on 4 vCPUs (AMD EPYC), summing to 3.2 min.", "r²SCAN DFPT permittivity and Born charges with their ground state (16 atoms, 32 k-points, further k-points of its own for the field's response): 43 s on 4 vCPUs (Intel Xeon 6975P-C).", "phono3py and FourPhonon, phonon Boltzmann transport with three-phonon scattering and randomly sampled four-phonon processes, after a fit of force constants to given forces (16 atoms, 441 three-phonon q-points): 5.2 min on 16 vCPUs (AMD EPYC).", "Together these used 7.3 vCPU-hours."]}}